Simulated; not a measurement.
{"formula": "AgSbSe2", "space_group": "Cm", "property": "plasma frequency and Fermi velocity", "method": {"name": "r²SCAN+rVV10", "program": "The DFT code and BoltzTraP2 26.3.1", "known_error": "In our tests on 28 metals, its plasma frequencies missed the measured ones by 13% in the median and were mostly too high, most of all in the magnets Fe and FeSn, at 1.7 and 2.6 times the measured."}, "notes": ["The remaining notes are on the crystal's structure and ground state.", "r²SCAN+rVV10 puts Cu's and Ag's filled d levels too high, so such a compound's gap is typically 0.6 to 1.1 eV too narrow, and can close."], "caution": "Some of these results are doubtful; see the notes after them.", "structure": {"cell": {"a": 5.693, "b": 5.677, "c": 6.043, "beta": 90.83}, "sites": [["Ag", "2a", 0, 0, 0], ["Sb", "2a", 0.4993, 0, 0.4916], ["Se", "2a", 0.4933, 0, 0.0736], ["Se", "2a", 0.9808, 0, 0.5526]], "relaxed_in": "r²SCAN+rVV10", "starting_structure": "a calculated one from the Open Quantum Materials Database"}, "values": {"plasma_frequency_eV": null, "rms_fermi_velocity_1e5_m_per_s": null, "resistivity_times_mean_free_path_1e-16_ohm_m2": null}, "ground_state": {"method": "r²SCAN+rVV10", "program": "dft", "energy_above_hull_meV_per_atom": 32, "magnetic_order": "none"}, "notes_on_the_results": {"notes": ["The sums over the Fermi surface are at 300 K, without spin–orbit coupling. The plasma frequency is Drude's, unscreened. All electrons are taken to have one mean free path λ, which isn't calculated. Correlations that make electrons heavier are left out. The figures below failed a check, so they are only a guide, and aren't given as values.", "The plasma frequency is 0.74 eV along b, 0.73 normal to the bc plane and 0.18 along c, with a root mean square of 0.61. The root-mean-square velocity is 4.03 × 10⁵ m/s. On their own k-mesh, these sums have 0.021 states per eV and atom at the Fermi level.", "The resistivity times λ is 402 × 10⁻¹⁶ Ω m² along b, 412 normal to the bc plane and 4800 along c, with a harmonic mean of 586. A product of over 999 isn't given as a value, since it is only rough, and the k-mesh's noise can make it far too low.", "These figures aren't settled: between the two densest k-meshes that were used, the lowest, the middle and the highest plasma frequency differ by 0.01, 0.07 and 0.07 eV, and their root mean square by 10%.", "A plasma frequency under 0.2 eV may be mostly the k-mesh's noise.", "A check of the slopes at some points suggests that the interpolation makes the plasma frequency about 6% too low.", "The remaining notes are on the crystal's structure and ground state.", "The crystal's relaxation began in space group Cc with 8 atoms in the primitive cell, and ended within 0.03 Å of the higher symmetry of space group Cm.", "The crystal lies 32 meV per atom above another structure of this formula, one built by analogy in space group C2/c."]}, "run_times": {"this_property": ["r²SCAN+rVV10 single point with band energies, 5 runs (4 atoms, 216 k-points): from 19 s (bands at 199 k-points) to 61 s (bands at 320 k-points) on 4 vCPUs (Intel Xeon), summing to 4.0 min.", "r²SCAN+rVV10 single point with band energies, 9 runs (4 atoms, 216 k-points): from 22 s (bands at 2,359 k-points) to 60 s (bands at 2,360 k-points) on 16 vCPUs (Intel Xeon), summing to 5.6 min.", "BoltzTraP2, band interpolation and Boltzmann transport, 3 runs (4 atoms, 2 bands): from 4 s (199 irreducible k-points) to 9 s (1,505 irreducible k-points) on 4 vCPUs (AMD EPYC), summing to 18 s.", "BoltzTraP2, band interpolation and Boltzmann transport, 2 runs (4 atoms, 2 bands): 31 s (4,152 irreducible k-points) and 6.8 min (11,798 irreducible k-points) on 32 vCPUs.", "Together these used 5.7 vCPU-hours."]}}